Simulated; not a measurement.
{"material": "CuPd(110) on CaCO₃(10−14) (calcite structure)", "family": "metal films on oxides and halides", "design": {"metal": "CuPd(110)", "substrate": "CaCO3(10-14)"}, "interface": "CuPd(110) on CaCO₃(10−14) (calcite structure)", "metal_structure": "caesium chloride", "model": "A clean film on a clean face, at 0 K. It is strained to a common cell with at least six of its atoms to a layer, and never to a smaller one or a multiple of that, even where the two lattices match, so it usually meets the face at many different sites. The work of adhesion is the work to part them, or twice the metal's surface energy if that is less. The contact angle follows from it by the Young–Dupré equation.", "method": "r²SCAN+rVV10 with PAW at 450 eV, in the DFT code. The learned potential PET-MAD searched for the face's reconstruction and the film's placing, and DFT relaxed the lowest that it found, with the ceramic's lower half held and the film's outer layers rigid. There is no dipole correction. Each material's crystal and surface energy, and an insulator's band edges, were calculated once beforehand, and aren't among this design's timed runs.", "check_against_measurements": {"summary": "The work of adhesion was compared with published wetting, mostly read at second hand (Harding 1970, Ogino 1973, Li 1992, Gladkikh 2015, and others). Nearly all is of liquid drops, whose works were divided by 0.78, the median ratio of the liquids' measured tensions to the calculated surface energies. On 46 pairs, changes were 0.73 J/m² off, against 0.84 for predicting none, but changes of substrate alone were no better than predicting none, and Fe, Co and Ni on silica came out about 1 J/m² too low. So the least change is supported only for a change of metal. A single contact angle, fitted to all pairs, does better, at 0.60. Pairs that reacted in the laboratory were left out, though some are allowed here, such as Ti on MgO. The angle was not scored, and the height and the barrier are unchecked. Three pairs that were found later, on Y₂O₃ and BaTiO₃, were missed by 0.4 to 0.6 J/m², and leave those figures nearly as they are. Only 16 of the listed crystals were compared, so the rest are unchecked, as are films of Sb, Bi and compounds.", "properties": {"work of adhesion": {"bar": "missed, with an error in a change of 0.73 J/m² where at most 0.45 was allowed, and 73% of signs right where 80% were needed", "least_change_taken_as_resolved": "0.8 J/m²"}}, "failed": {"a work of adhesion's change between two substrates": "an error in a change of 0.68 J/m², against a bar of 0.45 and 0.60 for predicting no change"}}, "warnings": ["The film is perfectly ordered, and none of its elements is let gather at a face. Its contact angle is only formal."], "work_of_adhesion_J_per_m2": 0.72, "work_to_part_J_per_m2": 0.72, "work_to_part_before_sides_relax_J_per_m2": 0.79, "work_to_part_by_PET_MAD_J_per_m2": 0.44, "given_back_as_sides_relax_J_per_m2": {"film": 0.03, "ceramic": 0.04}, "contact_angle_degrees": 129, "metal_surface_energy_J_per_m2": 1.95, "ceramic_surface_energy_mean_of_both_faces_J_per_m2": 0.64, "first_layer_above_highest_ceramic_atom_angstrom": 2.32, "first_layer_to_nearest_ceramic_atom": {"Cu–O": {"least_angstrom": 3.11, "mean_angstrom": 3.27, "film_atoms": 10, "film_atoms_near_the_least": 8, "near_means_within_angstrom": 0.35}, "Cu–Ca": {"least_angstrom": 3.19, "mean_angstrom": 3.48, "film_atoms": 10, "film_atoms_near_the_least": 8, "near_means_within_angstrom": 0.35}, "Cu–C": {"least_angstrom": 3.18, "mean_angstrom": 3.64, "film_atoms": 10, "film_atoms_near_the_least": 2, "near_means_within_angstrom": 0.35}, "Pd–O": {"least_angstrom": 2.29, "mean_angstrom": 2.55, "film_atoms": 10, "film_atoms_near_the_least": 7, "near_means_within_angstrom": 0.35}, "Pd–Ca": {"least_angstrom": 3.23, "mean_angstrom": 3.5, "film_atoms": 10, "film_atoms_near_the_least": 6, "near_means_within_angstrom": 0.35}, "Pd–C": {"least_angstrom": 3.1, "mean_angstrom": 3.38, "film_atoms": 10, "film_atoms_near_the_least": 8, "near_means_within_angstrom": 0.35}}, "in_the_top_angstrom_of_a_cell_of_the_bare_face": "4 O, 2 C and 2 Ca", "area_angstrom2": 120.4, "film_principal_strains": [0.0102, -0.0419], "angle_as_laid_between_film_shortest_in_plane_bond_and_face_shortest_repeat_degrees": 53.3, "k_mesh": [3, 2, 1], "electron_barrier_with_HSE06_edges_eV": 3.96, "ceramic_HSE06_gap_on_its_mesh_eV": 7.19, "barrier_range_over_the_middle_atoms_eV": 0.23, "barrier_definition": "The bulk's HSE06 conduction edge, lined up on the electrostatic potential at the slab's middle atoms, less the slab's r²SCAN+rVV10 Fermi level. The range is the span of those atoms' line-ups. That span is between single sites of a thin, relaxed slab, and isn't the mean's error. In 173 test designs the innermost atoms alone moved the mean by at most about 0.25 eV.", "bulk_HSE06_and_r2SCAN_edges_seconds_on_16_CPUs": 52, "crystals": ["CaCO₃ is indexed in R-3c, with a = 4.994 Å, c = 16.799 Å, as DFT relaxed it. It started from the Crystallography Open Database's entry 9000965, which PET-MAD relaxed first.", "CuPd is indexed in Pm-3m, with a = 2.966 Å, as DFT relaxed it. It started from the Crystallography Open Database's entry 9008813, which PET-MAD relaxed first."], "structure_relaxed_by_PET_MAD": {"cell_angstrom": [[-6.827, -4.242, 0.0], [7.906, -12.725, 0.0], [0.0, 0.0, 27.106]], "elements": ["O", "O", "O", "O", "O", "O", "Ca", "Ca", "Ca", "C", "C", "C", "C", "C", "C", "O", "O", "O", "Ca", "Ca", "Ca", "O", "O", "O", "O", "O", "O", "O", "O", "O", "O", "O", "O", "O", "O", "O", "Ca", "Ca", "Ca", "C", "C", "C", "C", "C", "C", "O", "O", "O", "Ca", "Ca", "Ca", "O", "O", "O", "O", "O", "O", "O", "O", "O", "O", "O", "O", "O", "O", "O", "Ca", "Ca", "Ca", "C", "C", "C", "C", "C", "C", "O", "O", "O", "Ca", "Ca", "Ca", "O", "O", "O", "O", "O", "O", "O", "O", "O", "Pd", "Pd", "Pd", "Pd", "Pd", "Pd", "Pd", "Pd", "Pd", "Pd", "Cu", "Cu", "Cu", "Cu", "Cu", "Cu", "Cu", "Cu", "Cu", "Cu", "Pd", "Pd", "Pd", "Pd", "Pd", "Pd", "Pd", "Pd", "Pd", "Pd", "Cu", "Cu", "Cu", "Cu", "Cu", "Cu", "Cu", "Cu", "Cu", "Cu", "Pd", "Pd", "Pd", "Pd", "Pd", "Pd", "Pd", "Pd", "Pd", "Pd", "Cu", "Cu", "Cu", "Cu", "Cu", "Cu", "Cu", "Cu", "Cu", "Cu", "Pd", "Pd", "Pd", "Pd", "Pd", "Pd", "Pd", "Pd", "Pd", "Pd", "Cu", "Cu", "Cu", "Cu", "Cu", "Cu", "Cu", "Cu", "Cu", "Cu"], "positions_angstrom": [[-0.38, -8.112, 5.501], [-3.015, -3.87, 5.501], [2.256, -12.354, 5.501], [3.876, -7.35, 5.5], [1.241, -3.108, 5.5], [6.512, -11.592, 5.5], [0.221, -11.637, 6.257], [-2.414, -7.395, 6.257], [-5.049, -3.153, 6.257], [-2.728, -10.549, 6.18], [-5.363, -6.307, 6.18], [-0.093, -14.79, 6.18], [0.654, -8.376, 6.18], [-1.981, -4.134, 6.18], [3.29, -12.618, 6.18], [-3.488, -9.5, 6.097], [-6.123, -5.259, 6.097], [-0.853, -13.742, 6.097], [3.62, -9.492, 6.256], [0.985, -5.25, 6.256], [6.255, -13.734, 6.256], [1.256, -9.523, 6.095], [-1.379, -5.281, 6.095], [3.892, -13.764, 6.095], [-1.699, -10.497, 6.98], [-4.334, -6.256, 6.98], [0.937, -14.739, 6.98], [1.159, -7.477, 6.979], [-1.476, -3.235, 6.979], [3.794, -11.718, 6.979], [3.626, -8.748, 8.45], [0.991, -4.506, 8.45], [6.261, -12.989, 8.45], [-1.745, -7.721, 8.451], [-4.381, -3.479, 8.451], [0.89, -11.963, 8.451], [1.618, -7.813, 9.227], [-1.018, -3.572, 9.227], [4.253, -12.055, 9.227], [1.229, -10.995, 9.227], [-1.407, -6.753, 9.227], [-4.042, -2.511, 9.227], [4.642, -8.874, 9.227], [2.007, -4.632, 9.227], [-0.628, -0.39, 9.227], [0.55, -9.902, 9.227], [-2.085, -5.661, 9.227], [3.185, -14.144, 9.227], [-1.796, -9.934, 9.227], [-4.431, -5.692, 9.227], [0.839, -14.176, 9.227], [2.686, -5.724, 9.227], [0.05, -1.483, 9.227], [5.321, -9.966, 9.227], [-0.405, -6.895, 10.018], [-3.034, -2.637, 10.019], [2.231, -11.108, 10.028], [-1.868, -12.154, 10.018], [-4.478, -7.925, 10.029], [0.784, -16.397, 10.018], [-1.931, -9.825, 11.582], [-4.502, -4.946, 11.47], [0.739, -13.457, 11.485], [1.668, -7.983, 11.577], [-0.417, -3.977, 11.482], [4.891, -12.443, 11.47], [-1.22, -12.423, 12.235], [-3.69, -8.27, 12.287], [1.412, -16.748, 12.257], [2.399, -7.31, 12.398], [-0.018, -3.003, 12.224], [5.236, -11.436, 12.192], [-1.0, -9.457, 12.396], [-3.445, -5.086, 12.188], [1.79, -13.531, 12.224], [2.064, -6.102, 12.684], [-0.702, -1.914, 12.277], [4.574, -10.337, 12.134], [2.272, -10.249, 12.287], [-0.36, -6.191, 12.236], [-3.068, -1.915, 12.26], [-0.063, -10.287, 12.685], [-2.753, -6.166, 12.125], [2.464, -14.626, 12.275], [3.408, -7.901, 12.919], [1.068, -3.128, 12.899], [6.246, -11.529, 12.978], [-1.086, -8.288, 12.908], [-3.077, -4.14, 12.975], [2.16, -12.501, 12.898], [-7.534, -4.67, 15.268], [-10.945, -6.778, 15.266], [-5.898, -7.189, 15.163], [-9.4, -9.322, 15.128], [-4.43, -9.77, 15.215], [-7.731, -11.857, 15.179], [-2.754, -12.258, 15.179], [-6.242, -14.463, 15.213], [-1.211, -14.872, 15.133], [-4.588, -16.929, 15.165], [-8.418, -7.011, 15.358], [-5.052, -4.846, 15.342], [-6.913, -9.481, 15.348], [-3.406, -7.458, 15.369], [-5.255, -12.157, 15.369], [-1.923, -9.904, 15.368], [-3.714, -14.576, 15.371], [-0.263, -12.57, 15.348], [-2.112, -17.193, 15.342], [1.295, -15.03, 15.36], [-9.28, -5.751, 17.423], [-5.87, -3.627, 17.427], [-7.703, -8.296, 17.439], [-4.282, -6.174, 17.41], [-6.132, -10.84, 17.399], [-2.714, -8.717, 17.45], [-4.541, -13.392, 17.45], [-1.132, -11.272, 17.4], [-2.957, -15.924, 17.413], [0.455, -13.809, 17.436], [-6.766, -5.986, 17.328], [-10.188, -8.1, 17.338], [-5.212, -8.496, 17.322], [-8.624, -10.615, 17.261], [-3.628, -11.052, 17.335], [-7.04, -13.176, 17.334], [-2.034, -13.606, 17.263], [-5.451, -15.727, 17.321], [-0.472, -16.123, 17.339], [-3.886, -18.237, 17.329], [-7.587, -4.696, 19.509], [-11.001, -6.817, 19.509], [-6.006, -7.241, 19.509], [-9.42, -9.362, 19.509], [-4.425, -9.786, 19.509], [-7.839, -11.907, 19.509], [-2.844, -12.331, 19.509], [-6.258, -14.452, 19.509], [-1.263, -14.876, 19.509], [-4.676, -16.997, 19.509], [-8.504, -7.029, 19.509], [-5.09, -4.908, 19.509], [-6.922, -9.574, 19.509], [-3.509, -7.453, 19.509], [-5.341, -12.119, 19.509], [-1.928, -9.998, 19.509], [-3.76, -14.664, 19.509], [-0.346, -12.543, 19.509], [-2.179, -17.209, 19.509], [1.235, -15.088, 19.509], [-9.294, -5.756, 21.606], [-5.88, -3.636, 21.606], [-7.713, -8.302, 21.606], [-4.299, -6.181, 21.606], [-6.132, -10.847, 21.606], [-2.718, -8.726, 21.606], [-4.551, -13.392, 21.606], [-1.137, -11.271, 21.606], [-2.969, -15.937, 21.606], [0.444, -13.816, 21.606], [-6.797, -5.968, 21.606], [-10.21, -8.089, 21.606], [-5.216, -8.514, 21.606], [-8.629, -10.634, 21.606], [-3.634, -11.059, 21.606], [-7.048, -13.18, 21.606], [-2.053, -13.604, 21.606], [-5.467, -15.724, 21.606], [-0.472, -16.149, 21.606], [-3.886, -18.27, 21.606]]}, "structure_relaxed_by_DFT": {"cell_angstrom": [[-6.827, -4.242, 0.0], [7.906, -12.725, 0.0], [0.0, 0.0, 27.106]], "elements": ["O", "O", "O", "O", "O", "O", "Ca", "Ca", "Ca", "C", "C", "C", "C", "C", "C", "O", "O", "O", "Ca", "Ca", "Ca", "O", "O", "O", "O", "O", "O", "O", "O", "O", "O", "O", "O", "O", "O", "O", "Ca", "Ca", "Ca", "C", "C", "C", "C", "C", "C", "O", "O", "O", "Ca", "Ca", "Ca", "O", "O", "O", "O", "O", "O", "O", "O", "O", "O", "O", "O", "O", "O", "O", "Ca", "Ca", "Ca", "C", "C", "C", "C", "C", "C", "O", "O", "O", "Ca", "Ca", "Ca", "O", "O", "O", "O", "O", "O", "O", "O", "O", "Pd", "Pd", "Pd", "Pd", "Pd", "Pd", "Pd", "Pd", "Pd", "Pd", "Cu", "Cu", "Cu", "Cu", "Cu", "Cu", "Cu", "Cu", "Cu", "Cu", "Pd", "Pd", "Pd", "Pd", "Pd", "Pd", "Pd", "Pd", "Pd", "Pd", "Cu", "Cu", "Cu", "Cu", "Cu", "Cu", "Cu", "Cu", "Cu", "Cu", "Pd", "Pd", "Pd", "Pd", "Pd", "Pd", "Pd", "Pd", "Pd", "Pd", "Cu", "Cu", "Cu", "Cu", "Cu", "Cu", "Cu", "Cu", "Cu", "Cu", "Pd", "Pd", "Pd", "Pd", "Pd", "Pd", "Pd", "Pd", "Pd", "Pd", "Cu", "Cu", "Cu", "Cu", "Cu", "Cu", "Cu", "Cu", "Cu", "Cu"], "positions_angstrom": [[-0.38, -8.112, 5.501], [-3.015, -3.87, 5.501], [2.256, -12.354, 5.501], [3.876, -7.35, 5.5], [1.241, -3.108, 5.5], [6.512, -11.592, 5.5], [0.221, -11.637, 6.257], [-2.414, -7.395, 6.257], [-5.049, -3.153, 6.257], [-2.728, -10.549, 6.18], [-5.363, -6.307, 6.18], [-0.093, -14.79, 6.18], [0.654, -8.376, 6.18], [-1.981, -4.134, 6.18], [3.29, -12.618, 6.18], [-3.488, -9.5, 6.097], [-6.123, -5.259, 6.097], [-0.853, -13.742, 6.097], [3.62, -9.492, 6.256], [0.985, -5.25, 6.256], [6.255, -13.734, 6.256], [1.256, -9.523, 6.095], [-1.379, -5.281, 6.095], [3.892, -13.764, 6.095], [-1.699, -10.497, 6.98], [-4.334, -6.256, 6.98], [0.937, -14.739, 6.98], [1.159, -7.477, 6.979], [-1.476, -3.235, 6.979], [3.794, -11.718, 6.979], [3.626, -8.748, 8.45], [0.991, -4.506, 8.45], [6.261, -12.989, 8.45], [-1.745, -7.721, 8.451], [-4.381, -3.479, 8.451], [0.89, -11.963, 8.451], [1.618, -7.813, 9.227], [-1.018, -3.572, 9.227], [4.253, -12.055, 9.227], [1.229, -10.995, 9.227], [-1.407, -6.753, 9.227], [-4.042, -2.511, 9.227], [4.642, -8.874, 9.227], [2.007, -4.632, 9.227], [-0.628, -0.39, 9.227], [0.55, -9.902, 9.227], [-2.085, -5.661, 9.227], [3.185, -14.144, 9.227], [-1.796, -9.934, 9.227], [-4.431, -5.692, 9.227], [0.839, -14.176, 9.227], [2.686, -5.724, 9.227], [0.05, -1.483, 9.227], [5.321, -9.966, 9.227], [-0.4, -6.894, 10.012], [-3.028, -2.635, 10.012], [2.238, -11.105, 10.019], [-1.867, -12.151, 10.014], [-4.472, -7.92, 10.02], [0.787, -16.394, 10.012], [-1.934, -9.82, 11.55], [-4.496, -4.928, 11.441], [0.734, -13.43, 11.441], [1.658, -7.986, 11.55], [-0.395, -3.993, 11.442], [4.908, -12.448, 11.443], [-1.207, -12.42, 12.237], [-3.681, -8.258, 12.274], [1.421, -16.751, 12.258], [2.408, -7.306, 12.353], [-0.01, -3.0, 12.17], [5.25, -11.427, 12.15], [-0.993, -9.446, 12.354], [-3.43, -5.074, 12.149], [1.794, -13.521, 12.171], [2.08, -6.094, 12.63], [-0.705, -1.916, 12.194], [4.58, -10.331, 12.067], [2.283, -10.242, 12.273], [-0.352, -6.181, 12.236], [-3.071, -1.906, 12.258], [-0.052, -10.276, 12.633], [-2.742, -6.159, 12.066], [2.46, -14.624, 12.197], [3.414, -7.906, 12.871], [1.074, -3.108, 12.853], [6.261, -11.503, 12.936], [-1.088, -8.277, 12.87], [-3.052, -4.134, 12.935], [2.174, -12.501, 12.853], [-7.537, -4.666, 15.248], [-10.95, -6.788, 15.248], [-5.932, -7.202, 15.13], [-9.382, -9.299, 15.119], [-4.402, -9.762, 15.182], [-7.774, -11.887, 15.162], [-2.795, -12.285, 15.162], [-6.224, -14.445, 15.18], [-1.188, -14.873, 15.12], [-4.607, -16.951, 15.13], [-8.443, -6.985, 15.332], [-5.053, -4.864, 15.326], [-6.893, -9.529, 15.338], [-3.44, -7.425, 15.352], [-5.294, -12.119, 15.359], [-1.905, -9.959, 15.36], [-3.703, -14.618, 15.352], [-0.291, -12.54, 15.339], [-2.121, -17.198, 15.326], [1.302, -15.055, 15.332], [-9.278, -5.75, 17.384], [-5.866, -3.626, 17.384], [-7.7, -8.293, 17.385], [-4.284, -6.17, 17.378], [-6.13, -10.84, 17.377], [-2.709, -8.715, 17.396], [-4.536, -13.39, 17.396], [-1.129, -11.274, 17.377], [-2.952, -15.93, 17.378], [0.46, -13.81, 17.385], [-6.765, -5.983, 17.301], [-10.184, -8.098, 17.32], [-5.207, -8.498, 17.286], [-8.622, -10.614, 17.245], [-3.625, -11.05, 17.31], [-7.034, -13.178, 17.309], [-2.031, -13.608, 17.246], [-5.448, -15.726, 17.285], [-0.467, -16.124, 17.32], [-3.883, -18.237, 17.302], [-7.582, -4.694, 19.46], [-10.995, -6.815, 19.46], [-6.0, -7.239, 19.46], [-9.414, -9.36, 19.46], [-4.419, -9.784, 19.46], [-7.833, -11.905, 19.46], [-2.838, -12.329, 19.46], [-6.252, -14.45, 19.46], [-1.257, -14.874, 19.46], [-4.67, -16.995, 19.46], [-8.498, -7.027, 19.46], [-5.084, -4.906, 19.46], [-6.916, -9.572, 19.46], [-3.503, -7.451, 19.46], [-5.335, -12.117, 19.46], [-1.922, -9.996, 19.46], [-3.754, -14.662, 19.46], [-0.34, -12.541, 19.46], [-2.173, -17.207, 19.46], [1.241, -15.086, 19.46], [-9.288, -5.754, 21.558], [-5.875, -3.633, 21.558], [-7.707, -8.299, 21.558], [-4.293, -6.178, 21.558], [-6.126, -10.844, 21.558], [-2.712, -8.724, 21.558], [-4.545, -13.389, 21.558], [-1.131, -11.269, 21.558], [-2.964, -15.934, 21.558], [0.45, -13.814, 21.558], [-6.791, -5.966, 21.558], [-10.205, -8.087, 21.558], [-5.21, -8.511, 21.558], [-8.623, -10.632, 21.558], [-3.628, -11.056, 21.558], [-7.042, -13.177, 21.558], [-2.047, -13.602, 21.558], [-5.461, -15.722, 21.558], [-0.466, -16.146, 21.558], [-3.88, -18.267, 21.558]]}, "run_times": ["search of a film's placings with PET-MAD (170 atoms): 276 s on 16 vCPUs (AMD EPYC).", "r²SCAN+rVV10 relaxation of a slab, 5 runs (80 to 170 atoms): 49 to 577 s each on 16 vCPUs (AMD EPYC).", "r²SCAN+rVV10 levels of a slab (170 atoms): 149 s on 16 vCPUs (AMD EPYC)."]}